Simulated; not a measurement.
{"formula": "K2IrBr6", "space_group": "Fm-3m", "property": "relaxed structure and formation energy", "method": {"name": "r²SCAN+rVV10", "program": "Our DFT code, and our DFT code for spin–orbit coupling, in r²SCAN's locally collinear form", "known_error": "On compounds with a large volume per atom in our tests, it missed measured formation enthalpies by 0.06 eV per atom and volumes by 1.7% on average. Its competing phases and elements may have used one too. Put on one zero, their energies agreed within 0.13 meV per atom in nine of ten, but about one magnetic run in fifty ended in another state."}, "notes": ["A learned potential took the relaxation's first steps, and DFT finished it. No distortion of lower symmetry was looked for, except any that an order of spins or orbitals brings, so the crystal may be unstable against one.", "The hull is built from a list of measured and predicted phases of these elements, in the same method. Most of those were relaxed by a learned potential and then loosely by DFT, which in a few left the potential's cell as it was.", "In our tests the cohesive energies of 22 transition metals missed by 0.4 eV per atom on average, and a compound carries its elements' errors in proportion.", "The states at the Fermi level are averaged over about 0.1 eV.", "The formation energy is relative to bcc K, fcc Ir and solid Br₂.", "Without a U, r²SCAN+rVV10 can turn an insulating oxide or halide with moments into a metal.", "The magnetic orders were compared without spin–orbit coupling, which is strong on Ir, and can change which is lowest.", "r²SCAN+rVV10 can give a metal moments that are too large, or that the real one lacks, and can choose the wrong order."], "caution": "Some of these results are doubtful; see the notes after them.", "values": {"formation_energy_eV_per_atom": -1.08, "energy_above_hull_meV_per_atom": 8, "cohesive_energy_eV_per_atom": 3.12, "band_gap_eV": 0.0, "states_at_fermi_level_per_eV_per_atom": 0.52, "unenhanced_sommerfeld_coefficient_mJ_per_K2_per_mol_of_atoms": 1.22, "density_g_per_cm3": 4.74, "volume_Å3_per_atom": 29.19, "magnetic_order": "ferromagnetic", "kind_of_order_is_decided_in_this_method": true, "net_moment_μB_per_formula_unit": 1.0, "formation_energy_with_spin_orbit_eV_per_atom": -1.1, "band_gap_with_spin_orbit_eV": 0.0, "states_at_fermi_level_with_spin_orbit_per_eV_per_atom": 0.13, "dimensions_of_bonding": 3, "is_polar": false, "nearest_neighbours_Å": {"Ir–Br": 2.47, "K–Br": 3.6}, "neighbours": {"K": "12 Br at 3.60 Å [KBr₁₂ cuboctahedron]", "Ir": "6 Br at 2.47 Å [IrBr₆ octahedron]", "Br": "1 Ir at 2.47 Å and 4 K at 3.60 Å"}, "lowest_mixture_of_other_formulas": [{"formula": "IrBr3", "space_group": "C2/m", "share_of_atoms": 0.444, "formation_energy_eV_per_atom": -0.386, "structure_is_from": "the Materials Project"}, {"formula": "KBr", "space_group": "Fm-3m", "share_of_atoms": 0.333, "formation_energy_eV_per_atom": -1.979, "structure_is_from": "the Materials Project"}, {"formula": "KBr3", "space_group": "Pnma", "share_of_atoms": 0.222, "formation_energy_eV_per_atom": -1.036, "structure_is_by_analogy": true}], "energy_above_that_mixture_meV_per_atom": -19}, "structure": {"cell": {"a": 10.167}, "sites": [["K", "8c", 0.25, 0.25, 0.25], ["Ir", "4a", 0, 0, 0], ["Br", "24e", 0.2432, 0, 0]], "relaxed_in": "r²SCAN+rVV10", "before_relaxation": {"source": "a calculated one from the Materials Cloud three-dimensional crystals database, as copied in the data set Massive Atomic Diversity", "space_group": "Fm-3m", "cell": {"a": 10.159}, "sites": [["K", "8c", 0.25, 0.25, 0.25], ["Ir", "4a", 0, 0, 0], ["Br", "24e", 0.2427, 0, 0]]}}, "notes_on_the_results": {"notes": ["The values with spin–orbit coupling rest on a further run, with no atom moved and the spins started along c. All the others leave it out. In our tests on six compounds, our DFT code and VASP differed by 0.01 eV per atom on average in the coupling's effect on the formation energy. The coupling's change in the states at the Fermi level is so large that it may come from a sharp peak in the density of states, and is then unreliable. The states vary steeply with energy near the Fermi level, so their average can be far from the density at that level itself.", "The crystal lies 8 meV per atom above another structure of this formula, one built by analogy with a form of K₂SnBr₆, in space group P4/mnc. That structure has a formation energy of −1.089 eV per atom and 29.3 Å³ per atom, and is listed with 18 atoms in its primitive cell. On its own mesh of k-points, that structure's gap is 0.2 eV in r²SCAN+rVV10 (a full calculation may find another magnetic order, and a gap that differs by about 1 eV).", "The Ir ions lie on a symmetry axis and, by a rough count from the net moment, may have their d level partly filled. Uniform strains that split it led to no clearly lower state, but no run started from a Jahn–Teller distortion that alternates from ion to ion. So r²SCAN+rVV10 could have missed a gap that needs such a distortion, or an order of the orbitals or charges.", "Spin–orbit coupling takes its largest spin moment from 0.52 to 0.13 μB.", "With spin–orbit coupling, Ir's spin density can point many ways within each atom, and r²SCAN has no unique form for that. The run with it takes the locally collinear form, which follows the spin's direction at each point. The gap and Ir's spin can depend strongly on that choice, and on the code. The projected form, which is our DFT code's default and takes only the spin along one axis, tends to give narrower gaps, and the multicollinear form wider ones. None is known to be the most accurate. We haven't tested this form's energies or densities of states against another code."]}, "run_times": {"relaxation_and_ground_state": ["Our DFT code, r²SCAN+rVV10 single point, 12 runs (9 atoms): from 4 s (5×5×5 k-mesh, light settings) to 10 s (7×7×7 k-mesh, spin-polarised) on 4 vCPUs (AMD EPYC), summing to 88 s.", "Our DFT code, r²SCAN+rVV10 single point, 5 runs (spin-polarised): from 8 s (9 atoms, 8×8×8 k-mesh) to 27 s (36 atoms, 128 k-points) on 16 vCPUs (AMD EPYC), summing to 67 s.", "Our DFT code, r²SCAN+rVV10 relaxation, 2 runs (spin-polarised, 5 steps): 5 s (9 atoms, 5×5×5 k-mesh) and 30 s (36 atoms, 49 k-points) on 16 vCPUs (AMD EPYC).", "Our DFT code, r²SCAN+rVV10 single point with band energies, 3 runs (9 atoms, 8×8×8 k-mesh, spin-polarised): from 6 s (bands at 6 k-points) to 11 s (bands at 47 k-points) on 16 vCPUs (AMD EPYC), summing to 26 s.", "Our DFT code, r²SCAN+rVV10 single point (9 atoms, 4×4×4 k-mesh, with the density of states on a finer mesh, spin-polarised): 30 s on 16 vCPUs (Intel Xeon).", "Our DFT code, r²SCAN+rVV10+SOC single point (9 atoms, 4×4×4 k-mesh, with the density of states on a finer mesh): 76 s on 16 vCPUs (Intel Xeon).", "Together these used 68 vCPU-minutes."]}}